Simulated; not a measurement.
{"subject": "Diffusion of one Ta adatom on bare monoclinic ZrO₂(-111)", "series": ["Adatoms on bare monoclinic ZrO₂(-111), in which the adatom changes", "Ta adatoms on bare faces of compounds and semiconductors, in which the substrate changes"], "substrate": "The cell has Zr₃₆O₇₂ and one adatom, in 11.97 × 12.18 Å at 114°, and is 24.3 Å high. The slab was cut from the bulk crystal, with 3 trilayers, of which the lowest is held. Its back is bare. Its lattice constants are r²SCAN+rVV10's. The clean slab was relaxed in each semilocal method, also from one random shake, which found nothing lower by over 0.02 eV.", "method": {"r²SCAN+rVV10": "Plane-wave PAW in the DFT code, with a cutoff of 570 eV (the middle of a smooth one), 2 × 2 k-points centred on Γ, Gaussian smearing of 0.01 eV extrapolated to zero, and a dipole correction. Spin is collinear, with a free moment. Each site and saddle is converged to 0.03 eV/Å on DFT's own forces, and each saddle's DFT curvature along its path is negative or nearly zero, unless a doubt says otherwise. Forces had an SCF tolerance of 1e-6 eV an atom, which is looser than the default. Each energy had the default, and the program's search for lower electronic states.", "rev-vdW-DF2": "Converged in the same way in the same cell, with a cutoff of 510 eV. Its points began at r²SCAN+rVV10's, and it had no search of its own for other sites or paths.", "PBEsol": "Converged in the same way in the same cell, with a cutoff of 510 eV. Its points began at r²SCAN+rVV10's, and it had no search of its own for other sites or paths.", "HSE06+D3(BJ)": "Single points on r²SCAN+rVV10's structures, at 510 eV, with the search for lower electronic states. D3 has its published weights, under which its coefficients can jump along a path, so the barriers are HSE06's without it. Only each route's highest saddle was repeated.", "search": "The learned potential PET-MAD-S v1.6.0, corrected to this case's 341 r²SCAN+rVV10 points, proposed the structures. From 30 unlike places it found 7 sites and traced 14 paths between sites. Exchange with the surface's atoms isn't covered. Every energy here is DFT's, but which sites a saddle joins, and the stability of each point in other directions, rest on that corrected potential. Further rounds let routes stop at minima beneath the surface that lie above the lowest site, but DFT converged no lower route, so the sites and routes are the earlier rounds'.", "left_out": "The energies have no zero-point or thermal part, and no spin–orbit coupling. The cell is neutral, and the surface has no defects but those named."}, "known_errors": ["Against 87 measured barriers on flat faces, mostly of metals, r²SCAN+rVV10's median error is 26% (0.08 eV), more often too high than too low, which misses our mark of 20%. Between cases that share an adatom or a substrate and differ by over 0.1 eV, it has the right order in 169 of 186 pairs, with a mean error of 47% of the mean difference. The measurements have errors too, and those of different laboratories sometimes differ severalfold. Only 9 of them aren't on metals (Ge(001), Si(001), TiO2(110), graphene), and there the median error is 31% (0.09 eV), or 26% in PBEsol.", "Against 26 measured adsorption energies of metal atoms, nearly all on metals, r²SCAN+rVV10's median error is 26% (0.53 eV; always guessing the measured median gives 15%), and it binds too strongly in 21. That misses our mark of 10%.", "A harder search from other starts, begun on another potential, was made for 19 random cases of this sort (4 slower ones, on the less symmetric faces above all, had not ended, and may do worse). It changed 1 of 18 barriers by over 0.03 eV (+0.12 eV), and 3 more had a value in only one of the searches. Rearranged structures are only met by chance, and it met one over 0.1 eV below the usual search's lowest in 4 of those cases. In one its lowest site was 0.1 eV (3%) lower.", "Thicker or wider slabs of this sort weren't tried with an adatom."], "meanings": "An adsorption energy is from the clean slab and the free atom, and is negative where the atom binds. A barrier for hopping is the highest saddle on the lowest route that was found from the adatom's lowest site to a copy of it, less that site's energy. A structure counts as rearranged, and not as a site, if an atom of the slab has left its place, or if the adatom lies over 2 Å below where it would touch the slab from above (by covalent radii).", "doubts": ["Some of these results are doubtful; see the notes after them."], "energies_eV": {"adsorption energy": {"r²SCAN+rVV10": -3.743, "HSE06+D3(BJ)": -3.57}, "adsorption energy in the rearranged structure": {"r²SCAN+rVV10": -4.98}}, "not_found": ["rev-vdW-DF2 lacks a value where a point relaxed away to another place.", "PBEsol lacks a value where a point relaxed away to another place.", "The barrier for hopping in the easiest direction isn't given in r²SCAN+rVV10, as an earlier round of the search had converged a lower route, and which is right wasn't settled.", "The barrier for hopping in the easiest direction isn't given in HSE06, as an earlier round of the search had converged a lower route, and which is right wasn't settled.", "r²SCAN+rVV10 has no barrier for hopping in any other direction, as the paths that were tried lead down into a rearranged structure."], "agreement_between_methods": ["The adsorption energy spans 0.173 eV among these 2 methods, or 5% of their mean size.", "They agree on the sign of each energy that more than one of them gives."], "sites_and_saddles_in_r²SCAN+rVV10": {"lowest site": {"nearest_neighbours_A": "1 O at 1.90, 1 O at 2.11, 1 Zr at 2.86, 1 Zr at 2.91, 1 Zr at 3.14", "height_over_the_clean_slab's_outermost_atom_A": 0.63, "most_displaced_atom_of_the_slab": "O, by 0.34 Å", "adatom's_Bader_charge_e": 0.64, "adatom's_Hirshfeld_moment_muB": 0.79, "cell's_moment_muB": 1.0, "highest_filled_and_lowest_empty_level_at_the_sampled_k_points_from_the_vacuum_eV": {"r²SCAN+rVV10": [-4.01, -2.91], "HSE06+D3(BJ)": [-4.17, -2.54]}, "atoms_around_the_adatom_A": "Ta 0.00 0.00 0.00; O 0.02 1.84 -0.48; O -0.14 -0.30 -2.08; Zr 1.35 1.25 -2.20; Zr -2.14 -0.95 -1.72; Zr 1.16 -2.14 -1.98; O -0.80 -2.67 -1.49; O -2.71 1.23 -1.14; O 3.13 1.26 -1.10; O 2.38 -0.58 -2.79; Zr -1.51 3.03 -1.58; O -0.44 2.31 -3.09"}, "saddle of the hop in the easiest direction, whose barrier isn't given": {"nearest_neighbours_A": "1 O at 1.92, 1 Zr at 3.05", "height_over_the_clean_slab's_outermost_atom_A": 1.53, "most_displaced_atom_of_the_slab": "O, by 0.37 Å", "adatom's_Bader_charge_e": 0.25, "adatom's_Hirshfeld_moment_muB": 2.5, "cell's_moment_muB": 3.0, "highest_filled_and_lowest_empty_level_at_the_sampled_k_points_from_the_vacuum_eV": {"r²SCAN+rVV10": [-3.74, -2.79], "HSE06+D3(BJ)": [-4.03, -2.4]}, "adatom's_rough_share_of_the_motion_along_the_path": 0.82, "atoms_around_the_adatom_A": "Ta 0.00 0.00 0.00; O -0.54 0.48 -1.77; Zr 0.84 -1.84 -2.28; O 1.97 -0.01 -2.49; Zr 0.85 1.85 -2.68; Zr -2.33 0.32 -3.00; O -3.41 1.11 -1.53; O 2.43 -2.66 -1.52; O -1.07 -1.53 -3.59"}, "other site 1": {"energy_over_the_lowest_site_eV": 0.218, "nearest_neighbours_A": "1 O at 1.87, 1 O at 2.11, 1 Zr at 2.74, 1 Zr at 3.00", "height_over_the_clean_slab's_outermost_atom_A": 0.82, "most_displaced_atom_of_the_slab": "O, by 0.33 Å", "adatom's_Bader_charge_e": 0.65, "adatom's_Hirshfeld_moment_muB": 0.54, "cell's_moment_muB": 1.0, "highest_filled_and_lowest_empty_level_at_the_sampled_k_points_from_the_vacuum_eV": {"r²SCAN+rVV10": [-3.94, -2.87]}, "atoms_around_the_adatom_A": "Ta 0.00 0.00 0.00; O 0.16 -1.74 -0.67; O -0.34 0.51 -2.02; Zr -1.76 -1.11 -1.79; Zr 1.67 1.15 -2.21; O -2.78 0.82 -1.33; Zr -1.55 2.39 -1.91; O 0.50 2.93 -1.97; O 2.07 -0.87 -2.78; Zr 1.12 -2.83 -2.34; O -0.65 -2.01 -3.26; O 3.62 0.72 -1.43"}, "rearranged structure": {"energy_over_the_lowest_site_eV": -1.237, "nearest_neighbours_A": "1 O at 1.88, 1 O at 2.00, 1 Zr at 2.74, 1 Zr at 3.03, 1 O at 3.25, 1 Zr at 3.27", "height_over_the_clean_slab's_outermost_atom_A": 0.71, "most_displaced_atom_of_the_slab": "O, by 1.71 Å, with its neighbours 1 Ta at 1.88, 1 Zr at 2.03 Å", "adatom's_Bader_charge_e": 0.75, "adatom's_Hirshfeld_moment_muB": 0.54, "cell's_moment_muB": 1.0, "highest_filled_and_lowest_empty_level_at_the_sampled_k_points_from_the_vacuum_eV": {"r²SCAN+rVV10": [-4.04, -3.2]}, "atoms_around_the_adatom_A": "Ta 0.00 0.00 0.00; O -1.88 0.10 -0.04; O 1.78 0.65 -0.65; Zr 0.51 2.00 -1.80; Zr -0.04 -2.40 -1.85; O 1.98 -1.71 -1.93; Zr -2.64 0.26 -1.91; O -1.36 1.76 -2.79; O -2.05 -1.70 -2.55; O 1.56 1.01 -3.24; Zr 3.15 -0.04 -2.20; O -0.62 3.75 -1.22"}}, "clean_surface": {"band_edges_on_a_Γ_centred_2x2_mesh_from_the_vacuum_eV": {"r²SCAN+rVV10": [-6.85, -2.73], "HSE06+D3(BJ)": [-7.54, -2.34]}, "the_same_at_the_k_points_of_the_adatom's_runs,_which_can_miss_the_edges": {"r²SCAN+rVV10": [-6.85, -2.73], "HSE06+D3(BJ)": [-7.54, -2.34]}}, "free_atom": {"moment_muB": {"r²SCAN+rVV10": 3.0, "rev-vdW-DF2": 3.0, "PBEsol": 3.0, "HSE06+D3(BJ)": 3.0}}, "notes_on_the_results": {"doubts": ["In r²SCAN+rVV10 the routes are those of an earlier round of the search. The last round's corrected potential lost one of them, or put its site or top at a point that DFT hadn't converged, within 0.1 eV.", "r²SCAN+rVV10 converged on a lower minimum than the one given, which the search's last paths don't include, so it may have missed a lower site.", "The search met a structure in which the atom has gone beneath the surface, or displaced or reacted with its atoms, and which is 1.24 eV lower in r²SCAN+rVV10. So any barriers are those of a metastable adatom, and the barrier to that structure, which wasn't calculated, may be lower.", "In r²SCAN+rVV10 a path between sites that is lower than the hop leads down into a rearranged structure, on the corrected potential. It wasn't counted as a hop, so the atom may well sink or react before it hops, and no rates are given.", "In r²SCAN+rVV10, rev-vdW-DF2, PBEsol and HSE06+D3(BJ) the spin differs between a site and its saddle. The barrier assumes that it changes freely, and a crossing of the two states elsewhere on the path could lie higher."]}, "run_times": ["r²SCAN+rVV10 relaxation of a clean slab (108 atoms): 218 s on 16 vCPUs (AMD EPYC).", "search for sites and paths on the learned potential PET-MAD-S v1.6.0 (109 atoms): 2,468 s on 16 vCPUs (AMD EPYC).", "r²SCAN+rVV10 single points that steer the search in the DFT code, 27 runs (109 atoms): 365 to 2,437 s each on 16 vCPUs (AMD EPYC, AMD EPYC 9755, Intel Xeon).", "search for sites and paths on the learned potential PET-MAD-S v1.6.0, corrected to the DFT points so far, 14 runs (109 atoms): 1,141 to 19,412 s each on 16 vCPUs (AMD EPYC, Intel Xeon).", "r²SCAN+rVV10 points that settle a minimum, and its search for lower states, in the DFT code, 2 runs (109 atoms): 1,064 to 1,694 s each on 16 vCPUs (AMD EPYC, Intel Xeon).", "r²SCAN+rVV10 points that settle a saddle, and its search for lower states, in the DFT code, 2 runs (109 atoms): 1,269 to 2,451 s each on 16 vCPUs (AMD EPYC, Intel Xeon).", "r²SCAN+rVV10 single points that steer the search in the DFT code, 18 runs (109 atoms): 15 to 37 s each on one H100.", "r²SCAN+rVV10 points that settle a minimum, and its search for lower states, in the DFT code, 6 runs (109 atoms): 80 to 164 s each on one H100.", "r²SCAN+rVV10 points that settle a saddle, and its search for lower states, in the DFT code, 25 runs (109 atoms): 54 to 890 s each on one H100.", "r²SCAN+rVV10 single point of a clean slab, with the search for lower states, in the DFT code (108 atoms): 150 s on 16 vCPUs (AMD EPYC).", "r²SCAN+rVV10 states of a free atom in the DFT code (1 atoms): 64 s on 8 vCPUs (AMD EPYC).", "r²SCAN+rVV10 single point of a clean slab, for its band edges, in the DFT code (108 atoms): 8 s on one H200.", "r²SCAN+rVV10 single points for the adatom's vibrations in the DFT code, 2 runs (109 atoms): 37 s each on one H100.", "rev-vdW-DF2 relaxation of a clean slab, 2 runs (108 atoms): 67 to 206 s each on 16 vCPUs (AMD EPYC).", "rev-vdW-DF2 single point of a clean slab, with the search for lower states, in the DFT code (108 atoms): 173 s on 16 vCPUs (AMD EPYC).", "rev-vdW-DF2 states of a free atom in the DFT code (1 atoms): 44 s on 8 vCPUs (AMD EPYC).", "rev-vdW-DF2 points that settle a minimum, and its search for lower states, in the DFT code, 2 runs (109 atoms): 65 to 126 s each on one H100.", "rev-vdW-DF2 points that settle a saddle, and its search for lower states, in the DFT code, 3 runs (109 atoms): 56 to 70 s each on one H100.", "PBEsol relaxation of a clean slab, 2 runs (108 atoms): 64 to 181 s each on 16 vCPUs (AMD EPYC).", "PBEsol single point of a clean slab, with the search for lower states, in the DFT code (108 atoms): 227 s on 16 vCPUs (Intel Xeon).", "PBEsol states of a free atom in the DFT code (1 atoms): 22 s on 8 vCPUs (AMD EPYC).", "PBEsol points that settle a minimum, and its search for lower states, in the DFT code, 2 runs (109 atoms): 56 to 67 s each on one H100.", "PBEsol points that settle a saddle, and its search for lower states, in the DFT code, 3 runs (109 atoms): 59 to 99 s each on one H100.", "HSE06+D3(BJ) single point of a clean slab, with the search for lower states, in the DFT code (108 atoms): 49 s on one H200.", "HSE06+D3(BJ) states of a free atom in the DFT code (1 atoms): 63 s on 8 vCPUs (AMD EPYC).", "HSE06+D3(BJ) single point of a clean slab, for its band edges, in the DFT code (108 atoms): 12 s on one H200.", "HSE06+D3(BJ) single points, with the search for lower states, in the DFT code (109 atoms): 198 s on one H100."]}